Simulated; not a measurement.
{"formula": "Y2O2(CO3)", "space_group": "Cmcm", "property": "elastic stiffness", "method": {"name": "r²SCAN, from the stresses under strains of about 1% with the atoms relaxed, at 0 K", "program": "dft", "known_error": "In our tests of r²SCAN on semiconductors and insulators without moments, the bulk modulus was typically 6% from the measured one (167 crystals), and the shear modulus 4%, mostly too high (57)."}, "notes": ["The constants are the independent ones, in Voigt's notation, with x along a and y in the plane of a and b.", "The first three moduli are a polycrystal's, as Hill's means of Reuss's and Voigt's bounds, and they give the sound speeds and the Debye temperature. The hydrostatic bulk modulus is a single crystal's, in the limit of zero pressure. The minimum conductivity is Cahill's estimate of what vibrations alone would carry in the same solid fully disordered, at high temperature, and isn't the crystal's.", "An elastically stable crystal can still have unstable vibrations.", "The remaining notes are on the crystal's structure and ground state.", "The gap in r²SCAN is typically 20 to 30% too narrow, by our tests."], "caution": "The crystal's structure or ground state is in some doubt; see the notes after the results.", "values": {"bulk_modulus_GPa": 139, "shear_modulus_GPa": 57.2, "young_modulus_GPa": 151, "poisson_ratio": 0.32, "elastically_stable": true, "elastic_constants_GPa": {"C11": 192, "C12": 107, "C13": 89.5, "C22": 179, "C23": 110, "C33": 282, "C44": 97.7, "C55": 58.0, "C66": 36.7}, "density_g_per_cm3": 4.62, "hydrostatic_bulk_modulus_GPa": 137, "bulk_modulus_bounds_GPa": [137, 141], "shear_modulus_bounds_GPa": [52.8, 61.5], "universal_anisotropy_index": 0.85, "bulk_over_shear_modulus": 2.43, "young_moduli_along_x_y_z_GPa": [125, 104, 210], "linear_compressibilities_along_x_y_z_per_TPa": [2.88, 2.96, 1.47], "longitudinal_sound_speed_km_per_s": 6.82, "transverse_sound_speed_km_per_s": 3.52, "mean_sound_speed_km_per_s": 3.94, "debye_temperature_K": 510, "minimum_lattice_thermal_conductivity_W_per_m_K": 1.5}, "structure": {"cell": {"a": 3.766, "b": 6.834, "c": 15.062}, "sites": [["Y", "8f", 0, 0.1654, 0.0933], ["C", "4c", 0, 0.428, 0.25], ["O", "4c", 0, 0.2425, 0.25], ["O", "8f", 0, 0.1633, 0.5576], ["O", "8f", 0, 0.4837, 0.6744]], "relaxed_in": "r²SCAN", "starting_structure": "a calculated one, made by putting other elements into a structure from the Materials Project or the Crystallography Open Database and relaxing it with the learned potential PET-OMat"}, "ground_state": {"method": "r²SCAN", "program": "dft", "energy_above_hull_meV_per_atom": 32, "magnetic_order": "none"}, "notes_on_the_results": {"notes": ["The remaining notes are on the crystal's structure and ground state.", "The crystal lies 32 meV per atom above another structure of this formula, one built by analogy with a form of La₂CO₅, in space group C2/c."]}, "run_times": {"this_property": ["r²SCAN relaxation in a fixed cell for the elastic constants, 7 runs (16 atoms, 128 k-points): from 21 s (6 steps) to 37 s (5 steps) on 4 vCPUs, summing to 2.9 min."]}}